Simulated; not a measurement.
{"formula": "AgVO3", "space_group": "R-3", "property": "effective masses", "method": {"name": "r²SCAN without spin–orbit coupling or phonons, as the bare bands' conductivity masses, averaged over each edge's carriers at 300 K", "program": "The DFT code and BoltzTraP2 26.3.1"}, "notes": ["A carrier's mass is the harmonic mean over directions.", "The distance to the next band is the least at one k-point, among the states within 0.1 eV of the edge.", "Coordinates of k are in the reciprocal axes of the conventional cell.", "The remaining notes are on the crystal's structure and ground state.", "r²SCAN puts Cu's and Ag's filled d levels too high, so such a compound's gap is typically 0.8 to 1.5 eV too narrow, and can close."], "caution": "Some of these results are doubtful; see the notes after them.", "structure": {"cell": {"a": 5.025, "c": 16.282}, "sites": [["Ag", "6c", 0, 0, 0.1456], ["V", "6c", 0, 0, 0.3526], ["O", "18f", 0.003, 0.3889, 0.9342]], "relaxed_in": "r²SCAN", "starting_structure": "a calculated one from the Open Quantum Materials Database"}, "values": {"electron_mass_mₑ": 4.0, "electron_masses_by_direction_mₑ": {"in the ab plane": 3.4, "along c": 6.6}, "electron_density_of_states_mass_mₑ": 13, "effective_density_of_conduction_states_at_300_K_per_cm3": 1.1e+21, "conduction_bottom_at": "near k = (0.07, 0.27, 0.43)", "distance_to_the_next_conduction_band_eV": 0.11, "hole_mass_mₑ": 2.4, "hole_masses_by_direction_mₑ": {"in the ab plane": 2.1, "along c": 3.1}, "hole_density_of_states_mass_mₑ": 4.7, "effective_density_of_valence_states_at_300_K_per_cm3": 2.6e+20, "valence_top_at": "Γ", "distance_to_the_next_valence_band_eV": 0.0}, "ground_state": {"method": "r²SCAN", "program": "dft", "energy_above_hull_meV_per_atom": 24, "magnetic_order": "none"}, "notes_on_the_results": {"notes": ["Two bands meet at the valence top, to within 5 meV.", "The remaining notes are on the crystal's structure and ground state.", "The crystal lies 24 meV per atom above another structure of this formula, one from the Materials Project in space group Cm."], "on_the_method": {"known_error": "We have no test on bands as narrow as its electrons', whose masses depend strongly on the functional, and whose real carriers often hop as small polarons, while in our tests the holes' masses of nine semiconductors were 13% off HSE06's."}}, "run_times": {"this_property": ["r²SCAN single point with band energies, 3 runs (10 atoms, 81 k-points): from 7 s (bands at 1 k-point) to 17 s (bands at 160 k-points) on 4 vCPUs (Intel Xeon), summing to 34 s.", "r²SCAN single point with band energies, 3 runs (10 atoms, 81 k-points): from 7 s (bands at 320 k-points) to 9 s (bands at 291 k-points) on 16 vCPUs, summing to 24 s.", "BoltzTraP2, band interpolation and Boltzmann transport (10 atoms, 6 bands, 489 irreducible k-points): 8 s on 4 vCPUs (AMD EPYC).", "Together these used 9.2 vCPU-minutes."]}}